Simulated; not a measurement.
{"formula": "MgMnIr2", "space_group": "P4/mmm", "property": "orbital make-up of the electronic states", "method": {"name": "r²SCAN, with Löwdin's projections of the states", "program": "our DFT code", "known_error": "In our tests on 61 crystals, our DFT code and VASP agreed within 0.05 eV on a centre and 1 point on a share nine times in ten, but another choice of orbitals often changes a share by 10 to 60% of itself, and typically moves a centre by 0.1 eV, or by 0.3 for an early metal's d and 0.7 for a metal's p."}, "notes": ["Our DFT code projects the states on free atoms' orbitals, made orthogonal by Löwdin's method, and our own script averages over energy, so counts and shares are approximate.", "A shell's centre is the mean energy of the middle 80% of its filled states, over all its element's atoms, and its marks are the means around their 10% and 90% points. Its count includes its share of the bonds, so a formally empty shell has one too.", "Energies are from the Fermi level, and states are counted down to −12 eV. A shell may have gaps between its marks, so its centre is a mean and needn't be a level. Weight in a distant band can pull a mark far out, and the centre too.", "Densities of states are of both spins, and are converged to about 5%, except beside narrow peaks and in dips. Those at the Fermi level are averaged over about 0.1 eV, so beside a steep edge they take in its tail.", "The rest of the states lies in shells that aren't named, such as most elements' outer s, or in no orbital, as between the atoms. Most metals' empty p shells aren't projected on, so their neighbours' counts and shares take in part of that weight.", "These states are calculated without spin–orbit coupling, which would split Ir 5d.", "The remaining notes are on the crystal's structure and ground state.", "r²SCAN can give a metal moments that are too large, or that the real one lacks, and can choose the wrong order."], "caution": "The crystal's structure or ground state is in some doubt; see the notes after the results.", "values": {"filled_shells": {"Mn 3d": {"electrons_per_atom": 5.5, "centre_eV": -2.87, "lower_mark_eV": -5.0, "upper_mark_eV": -0.8}, "Ir 5d": {"electrons_per_atom": 8.3, "centre_eV": -2.81, "lower_mark_eV": -4.9, "upper_mark_eV": -0.9}}, "states_at_the_fermi_level_per_eV_per_atom": 0.6, "mean_states_per_eV_per_atom_in_ranges_from_the_fermi_level": {"−1.5 to 0 eV": 0.89, "−0.3 to 0 eV": 0.61, "0 to 0.3 eV": 0.47, "0 to 1.5 eV": 0.38}, "shares_at_the_fermi_level_percent": {"Ir 5d": 60, "Mn 3d": 26, "the rest": 14}, "states_at_the_fermi_level_per_eV_per_atom_of_its_element": {"Mn 3d": 0.61, "Ir 5d": 0.71}}, "structure": {"cell": {"a": 3.042, "c": 6.142}, "sites": [["Mg", "1a", 0, 0, 0], ["Mn", "1b", 0, 0, 0.5], ["Ir", "2h", 0.5, 0.5, 0.2619]], "relaxed_in": "r²SCAN", "starting_structure": "a calculated one from the Alexandria database"}, "ground_state": {"method": "r²SCAN", "program": "our DFT code", "energy_above_hull_meV_per_atom": 46, "magnetic_order": "antiferromagnetic"}, "notes_on_the_results": {"notes": ["Within 1.5 eV of the Fermi level the density of states, per eV and atom and averaged over about 0.1 eV, is highest (1.71) at the lower end of that range. Within 1.5 eV of the Fermi level it is lowest (0.21) at +1.10 eV.", "The remaining notes are on the crystal's structure and ground state.", "In its magnetic order, a distortion shifts atoms by up to 0.01 Å, which is averaged out in the structure that is given."]}, "run_times": {"this_property": ["Our DFT code, r²SCAN single point with density of states (16 atoms, 200 k-points, 1,500-point k-mesh for the density of states, spin-polarised): 76 s on 16 vCPUs (Intel Xeon)."]}}